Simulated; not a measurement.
{"formula": "CaRuGe", "space_group": "P4/nmm", "property": "electric field gradients and quadrupole couplings", "method": {"name": "r²SCAN", "program": "dft", "known_error": "In our tests on 74 crystals, 83 quadrupole couplings of various elements lay typically 10% from the measured ones, and within 25% four times in five, though small ones can be far off."}, "notes": ["The gradients are for atoms at rest. Vzz is the tensor's principal value of largest size. A coupling is the size of eQVzz/h, for the isotope's tabulated quadrupole moment Q (Stone, IAEA, INDC(NDS)-0833, 2021)."], "caution": "Some of these results are doubtful; see the notes after them.", "structure": {"origin_choice": 2, "cell": {"a": 4.318, "c": 6.632}, "sites": [["Ca", "2c", 0.25, 0.25, 0.3138], ["Ru", "2a", 0.75, 0.25, 0], ["Ge", "2c", 0.25, 0.25, 0.8155]], "relaxed_in": "r²SCAN", "starting_structure": "a calculated one from the Open Quantum Materials Database"}, "values": {"sites": {"Ca": {"Vzz_1e21_V_per_m2": -1.44, "asymmetry": 0.0, "Vzz_axis": "along c (towards a neighbouring Ge)", "isotope": "43Ca", "quadrupole_coupling_size_MHz": 1.42, "highest_NQR_line_MHz": 0.305}, "Ru": {"Vzz_1e21_V_per_m2": 8.05, "asymmetry": 0.0, "isotope": "101Ru", "quadrupole_coupling_size_MHz": 89.5, "highest_NQR_line_MHz": 26.9}, "Ge": {"Vzz_1e21_V_per_m2": 0.87, "asymmetry": 0.0, "isotope": "73Ge", "quadrupole_coupling_size_MHz": 4.13, "highest_NQR_line_MHz": 0.689}}}, "ground_state": {"method": "r²SCAN", "program": "dft", "energy_above_hull_meV_per_atom": 0, "magnetic_order": "none"}, "notes_on_the_results": {"notes": ["At Ru and Ge, a coarser mesh of k-points may change the gradient by up to a quarter, or by 0.04 × 10²¹ V/m² where it is small."]}, "run_times": {"this_property": ["r²SCAN single point with electric field gradients (6 atoms, 3,136 k-points): 12 s on 16 vCPUs (AMD EPYC).", "r²SCAN single point with electric field gradients (6 atoms, 1,536 k-points): 19 s on 4 vCPUs (AMD EPYC).", "Together these used 4.5 vCPU-minutes."]}}